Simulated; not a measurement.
{"formula": "Ca3MgIn2", "space_group": "P4/mmm", "property": "plasma frequency and Fermi velocity", "method": {"name": "r²SCAN", "program": "The DFT code and BoltzTraP2 26.3.1", "known_error": "In our tests on 28 metals, its plasma frequencies missed the measured ones by 13% in the median and were mostly too high, most of all in the magnets Fe and FeSn, at 1.7 and 2.6 times the measured."}, "notes": ["BoltzTraP2 interpolated the bands from 300 irreducible k-points. The sums over the Fermi surface are at 300 K, without spin–orbit coupling. The plasma frequency is Drude's, unscreened. All electrons are taken to have one mean free path λ, which isn't calculated. Correlations that make electrons heavier are left out."], "caution": "The crystal's structure or ground state is in some doubt; see the notes after the results.", "structure": {"cell": {"a": 3.861, "c": 11.743}, "sites": [["Ca", "1a", 0, 0, 0], ["Ca", "2g", 0, 0, 0.323], ["Mg", "1d", 0.5, 0.5, 0.5], ["In", "2h", 0.5, 0.5, 0.1654]], "relaxed_in": "r²SCAN", "starting_structure": "a calculated one from the Alexandria database"}, "values": {"plasma_frequency_eV": 5.14, "rms_fermi_velocity_1e5_m_per_s": 7.44, "resistivity_times_mean_free_path_1e-16_ohm_m2": 14.6, "lowest_plasma_frequency_eV": 5.09, "highest_plasma_frequency_eV": 5.16, "resistivity_times_mean_free_path_along_best_axis_1e-16_ohm_m2": 14.5, "resistivity_times_mean_free_path_along_worst_axis_1e-16_ohm_m2": 14.8}, "ground_state": {"method": "r²SCAN", "program": "dft", "energy_above_hull_meV_per_atom": 25, "magnetic_order": "none"}, "notes_on_the_results": {"notes": ["The plasma frequency is 5.16 eV in the ab plane and 5.09 along c, with a root mean square of 5.14. On their own k-mesh, these sums have 0.53 states per eV and atom at the Fermi level.", "The resistivity times λ is 14.5 × 10⁻¹⁶ Ω m² in the ab plane and 14.8 along c, with a harmonic mean of 14.6.", "The remaining notes are on the crystal's structure and ground state.", "Another structure of this formula, one from Alexandria in space group Cmmm, lies 11 meV per atom below the crystal."]}, "run_times": {"this_property": ["r²SCAN single point with band energies, 2 runs (6 atoms, 256 k-points): 12 s (bands at 126 k-points) and 13 s (bands at 56 k-points) on 4 vCPUs (AMD EPYC).", "r²SCAN single point with band energies, 3 runs (6 atoms, 256 k-points): from 6 s (bands at 300 k-points) to 9 s (bands at 320 k-points) on 16 vCPUs (AMD EPYC), summing to 23 s.", "BoltzTraP2, band interpolation and Boltzmann transport, 3 runs (6 atoms, 6 bands): from 9 s (56 irreducible k-points) to 22 s (300 irreducible k-points) on 4 vCPUs, summing to 43 s.", "Together these used 11 vCPU-minutes."]}}